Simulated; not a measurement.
{"formula": "Y2RuPt", "space_group": "P4/mmm", "property": "Mössbauer parameters", "of": {"nucleus": "99Ru"}, "method": {"name": "r²SCAN", "program": "dft", "known_error": "In our tests its isomer shifts missed 11 measured ones by 0.06 mm/s on average, of a range of 1.9."}, "notes": ["The parameters are for atoms at rest. Velocities are for the γ ray of 89.4 keV. The coupling is eQVzz, for the excited level's tabulated quadrupole moment Q of +231 mb (Stone, IAEA, INDC(NDS)-0833, 2021).", "The isomer shift is against Ru metal, from the density at the nucleus by a straight line that is fitted to the measured shifts of 11 sites. Four of those are complex ions, which we calculated in salts of our own choice. We haven't compared this nucleus's calculated couplings with measured ones.", "Spin–orbit coupling is left out, which can move the gradients at and beside Pt. In our tests it moved some heavy elements' by next to nothing, and Bi's in Bi₂Se₃ by over half."], "caution": "The crystal's structure or ground state is in some doubt; see the notes after the results.", "values": {"sites": {"Ru": {"isomer_shift_mm_per_s": -0.23, "quadrupole_coupling_mm_per_s": -0.34, "Vzz_1e21_V_per_m2": -4.36, "asymmetry": 0, "Vzz_axis": "along c"}}}, "structure": {"cell": {"a": 4.817, "c": 3.494}, "sites": [["Y", "2e", 0, 0.5, 0.5], ["Ru", "1a", 0, 0, 0], ["Pt", "1c", 0.5, 0.5, 0]], "relaxed_in": "r²SCAN", "starting_structure": "a calculated one from the Alexandria database"}, "ground_state": {"method": "r²SCAN", "program": "dft", "energy_above_hull_meV_per_atom": 32, "magnetic_order": "none"}, "notes_on_the_results": {"notes": ["By Löwdin's projections, Ru's d orbitals hold 7.58 electrons, and dxy + dx²−y² − (dxz + dyz)/2 − dz² is −0.01, with z along the axis of Vzz. These counts move charge from anions to cations, so they compare only between sites with like neighbours, and to about 0.03 electron. A positive imbalance makes Vzz more positive, but uneven p orbitals, which aren't counted, often outweigh it.", "The remaining notes are on the crystal's structure and ground state.", "The crystal lies 32 meV per atom above another structure of this formula, one from Alexandria in space group P4/mmm too but with its atoms arranged differently."]}, "run_times": {"this_property": ["r²SCAN single point with electric field gradients (4 atoms, 12,544 k-points): 9 s on 16 vCPUs (AMD EPYC).", "r²SCAN single point with electric field gradients (4 atoms, 4,608 k-points): 48 s on 4 vCPUs (Intel Xeon).", "r²SCAN single point (4 atoms, 2,548 k-points): 16 s on 4 vCPUs (AMD EPYC).", "Together these used 6.7 vCPU-minutes."]}}